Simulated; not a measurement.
{"reaction": "[Fe(OH)₄]⁻ + H⁺ + e⁻ ⇌ [Fe(OH)₃(H₂O)]⁻", "what": "Reduction of Fe(III) with only water's ligands, at a net charge of −1, to Fe(II), with a proton for each electron", "about": "An equilibrium in water at 25 °C and infinite dilution, of the sort that decides what wet etches, cleans and polishes dissolve and keep in solution. A complex here has one central atom, and is given in its lowest form found, with whatever number of bound waters that has. Ions and ligands are crossed to fill series, so many of these species would really precipitate, polymerise or react further, or form too slowly to be seen, and none of that is considered.", "series": ["Reduction of M(III) with only water's ligands, at a net charge of −1, to M(II), with a proton for each electron", "Reduction of Fe(III) with only water's ligands, at a net charge of q, to Fe(II), with a proton for each electron"], "method": {"solvent": "There are two models of the water, both inside a continuum. The fuller one gives each solute 12 explicit outer waters, beyond any that are bound to its centre. The other has no outer waters. The continuum has no hydrogen bonds, and hydrates small or highly charged ions too weakly, so without outer waters a reaction that neutralises charge is often too favourable by many powers of ten.", "structures": "The learned potential OrbMol-v2, with a cheap continuum and corrections from DFT, searched the number of bound waters, the donors, the protons' places, the shape and the conformation. The lowest forms were then relaxed in B3LYP-D4 by PySCF, in C-PCM water with SMD's radii, with def2-SVP on H to F, def2-TZVP on heavier atoms (less the main groups' f functions), and diffuse functions on N, chalcogens and halogens. They were ranked by their free energy in ωB97M-V, the main method, less 8 kJ/mol for each bound water, which is our estimate of its gain from outer waters. The lowest was given outer waters, as were any close second and any likely form with one or two more bound waters, which may last only among outer ones. The lowest of those was then taken, by that method and the potential's vibrations, or by DFT's own where those were in doubt. It's used in every method. The model with no outer waters uses the form from which that cluster was begun, which needn't be its own lowest. Except under its clusters, a species is described below as it is with no outer waters.", "outer_waters": "The learned potential searched about 250 arrangements of the outer waters on that form, and B3LYP-D4 relaxed the whole of the likeliest cluster in which the solute keeps its protons and ligands. Its vibrations are from one-sided differences of DFT's forces, less the potential's estimate of their anharmonic error. A solute X has the chemical potential of X(H₂O)₁₂, less that of (H₂O)₁₂ at a twelfth of the liquid's concentration. One minimum so stands for the liquid's many arrangements. Bound waters may come off as it relaxes, which leaves more than 12 outer ones, and those further ones are subtracted at water's own chemical potential. The solute's conformation isn't searched again among the waters, so it may keep an inner hydrogen bond that they would really open. A free ligand, or an ion with only water's ligands, usually has the mean of two or three independent searches. Any CCSD(T) value with outer waters is ωB97M-V's, plus what CCSD(T) changes in the reaction without them, in which each proton is for this counted as H₃O⁺ less H₂O. There is none if a species has another form among the waters.", "free_energies": "All methods share the terms for nuclear motion: a rigid rotor with B3LYP-D4's unscaled harmonic vibrations, from differences of its forces, with Grimme's free-rotor entropy for modes under about 100 cm⁻¹. Small imaginary wavenumbers, which waters' nearly free turns often give, count as real. The terms include the spin's multiplicity and the symmetry number, which for a complex and its clusters is that of its donors on the nearest ideal polyhedron, halved if it's chiral and its ligand isn't. A linear complex has the whole molecule's, if that is larger. Other forms, conformers and orbital degeneracy aren't counted. Solutes are at 1 mol/L, and water is the pure liquid.", "stand_ins": "So it searched again, with a closed-shell element standing in for the centre, for the forms and outer waters of [Fe(OH)₄]⁻, and for the forms and outer waters of [Fe(OH)₃(H₂O)]⁻. DFT relaxed both results with the real element, and the second was taken if it was clearly lower or a new form.", "energies": "Final energies are single points by PySCF, in the def2-TZVPD basis with density fitting, in SMD's continuum of water at 25 °C, with SMD18's radii for Br and I and at least 2 Å for each metal. Elements past Kr have def2's scalar-relativistic core potentials, and there is no other relativity, no spin–orbit coupling and no counterpoise correction. The second continuum is C-PCM, with 1.2 times the van der Waals radii (1.32 Å for H, and at least 2.4 Å for metals) and no surface tensions. The values in a vacuum are on the same structures. There most ions with two or more negative charges don't bind their last electrons, which only the basis holds in. Open shells are unrestricted. Several fillings of the centre's open shell were tried where its levels lie close.", "water": "With outer waters, a water molecule's chemical potential is the step from (H₂O)₁₂ to (H₂O)₁₃, by the means of about 16 searches of each. Without them, it's that of one molecule in the continuum, at 55.34 mol/L.", "electrons": "The electron is at the standard hydrogen electrode, with H₂ gas at 1 bar calculated in the same method.", "properties": "Charges, spins and Wiberg's bond orders are of ωB97M-V's orbitals in SMD, in intrinsic atomic orbitals that are built on the free atoms' Hartree–Fock orbitals. The frontier levels are that calculation's too, where the lowest empty one is often a diffuse state, and the dipole is about the centre of mass.", "tests": "Of 464 species that were searched again with twice the starts, 13 came out over 14 kJ/mol lower with outer waters, which is 2.5 powers of ten in a constant, and 13 as much higher. The largest fall was 25 kJ/mol. Of 925 searches of outer waters on ions that had several, 1 ended over 25 kJ/mol above their middle one, or the lower of two. Such a stray is left out, but wouldn't be noticed in a complex with a ligand, which nearly always has only one. In 189 reactions with no outer waters, ωB97M-V/def2-QZVPPD was 2.9 kJ/mol from the main method on average (4.2% of their free energies' mean size). In 189 reactions with no outer waters, ωB97M-V by Psi4 was 0.9 kJ/mol from the main method on average (1.3% of their free energies' mean size).", "runs": "The runs below include those on rival forms, whose warnings needn't apply to the forms that are used."}, "results": [{"model": "with 12 outer waters", "equation": "[Fe(OH)₄]⁻ + H⁺ + e⁻ ⇌ [Fe(OH)₃(H₂O)]⁻", "known_error": "Against 76 potentials that were measured, or follow from measured constants, ωB97M-V's values with 12 outer waters were 0.20 V off on average (34% of their mean size), with a mean error of +0.12. The other methods' average misses were: PBE0-D3(BJ) 0.19, r²SCAN-D4 0.31, CCSD(T) 0.08 (on 12). Between like-charged cases that differ only in the ion or the ligand, the 104 changes were off by 35% of their measured mean size, and 96% of the 83 of 0.2 V or more had the right sign. Within one oxidation state, the 46 changes were off by 14% of their measured mean size, and 100% of the 35 of 0.2 V or more had the right sign. The check of ωB97M-V, whose marks were 0.3 V, 50% and 85%, was passed. For the 6 with this case's charges, the mean error was +0.17, with a standard deviation of 0.39. For the 5 with this ion, the mean error was +0.23, with a standard deviation of 0.18. For the 47 with only water's ligands, the mean error was +0.14, with a standard deviation of 0.27.", "scatter": "Independent searches of one solute's outer waters scatter by about 6 kJ/mol, which here is a standard deviation of about 0.05 in the value.", "standard potential against the hydrogen electrode, in V": {"ωB97M-V": 0.4, "PBE0-D3(BJ)": 0.27, "r²SCAN-D4": -0.27}, "agreement": "The 3 methods differ in sign, and span 0.67, or 168% of ωB97M-V's value. They share the structures and the model of the water, whose errors aren't in that spread."}, {"model": "with no outer waters", "equation": "[Fe(OH)₄]⁻ + H⁺ + e⁻ ⇌ [Fe(OH)₃(H₂O)]⁻", "known_error": "Against 76 potentials that were measured, or follow from measured constants, ωB97M-V's values with no outer waters were 0.47 V off on average (83% of their mean size), with a mean error of +0.43. The other methods' average misses were: PBE0-D3(BJ) 0.36, r²SCAN-D4 0.27, LC-ωPBE-D3(BJ) 0.44, CCSD(T) 0.29 (on 12). Between like-charged cases that differ only in the ion or the ligand, the 104 changes were off by 29% of their measured mean size, and 99% of the 83 of 0.2 V or more had the right sign. Within one oxidation state, the 46 changes were off by 18% of their measured mean size, and 100% of the 35 of 0.2 V or more had the right sign. The check of ωB97M-V, whose marks were 0.3 V, 50% and 85%, was missed. For the 6 with this case's charges, the mean error was +0.29, with a standard deviation of 0.45. For the 5 with this ion, the mean error was +0.36, with a standard deviation of 0.45. For the 47 with only water's ligands, the mean error was +0.43, with a standard deviation of 0.37.", "standard potential against the hydrogen electrode, in V": {"ωB97M-V": 0.1, "PBE0-D3(BJ)": -0.09, "r²SCAN-D4": -0.61, "LC-ωPBE-D3(BJ)": 0.18}, "agreement": "The 4 methods differ in sign, and span 0.79, or 790% of ωB97M-V's value. They share the structures and the model of the water, whose errors aren't in that spread.", "in_another_continuum": {"ωB97M-V in C-PCM": -0.03}}], "change_per_unit_of_pH_V": -0.059, "free_energy's_parts_kJ_per_mol, with H₂ as the reductant": {"ωB97M-V energy in a vacuum": 24.0, "ωB97M-V SMD solvation": -56.8, "B3LYP-D4 nuclear motion, with spin and symmetry": 23.1, "total with no outer waters": -9.7, "ωB97M-V change to the model with outer waters": -28.5, "total with 12 outer waters": -38.1}, "species": [{"species": "[Fe(OH)₄]⁻", "spin": "sextet", "spins_tried": ["sextet"], "ωB97M-V_⟨S²⟩": 8.759, "coordination_number": 4, "shape": "tetrahedral", "bonds_to_the_centre": [{"donor": "OH", "B3LYP-D4_lengths_Å": [1.894, 1.895, 1.895, 1.895], "ωB97M-V_bond_orders": [0.48, 0.48, 0.48, 0.48]}], "ωB97M-V_charges_e": {"Fe": 1.82, "OH, on average": -0.7}, "ωB97M-V_spin_on_the_centre": 4.21, "most_positive_proton": {"on": "O", "ωB97M-V_charge_e": 0.387, "B3LYP-D4_bond_length_Å": 0.969}, "ωB97M-V_levels_eV": {"highest filled": -9.892, "lowest empty": 0.549}, "ωB97M-V_dipole_D": 0.1, "ωB97M-V_SMD_solvation_energy_kJ_per_mol": -297.2, "B3LYP-D4_zero_point_energy_kJ_per_mol": 127.0, "B3LYP-D4_symmetric_stretch_of_the_bonds_to_the_centre_cm⁻¹": 543, "symmetry_number": 12, "searched": {"relaxations by the learned potential": 528, "constitutions ranked by DFT": 10, "forms that DFT began to relax": 14}, "B3LYP-D4_harmonic_wavenumbers_cm⁻¹": "112 123 130 142 164 165 171 188 211 512 513 531 543 624 628 630 633 3802 3802 3802 3805", "B3LYP-D4_atoms_Å": "Fe 0.000 0.000 0.000; O 1.642 0.869 0.369; O -1.452 1.216 -0.064; O 0.002 -0.824 -1.706; O -0.187 -1.266 1.398; H 1.702 1.792 0.080; H -1.882 1.400 0.784; H 0.872 -1.097 -2.036; H -0.692 -2.062 1.173", "its_clusters_with_outer_waters": [{"hydrogen_bonds_given_to_the_outer_waters": 4, "hydrogen_bonds_taken_from_them": 8, "ωB97M-V_charge_on_them_e": -0.43, "B3LYP-D4_bonds_to_the_centre_Å": {"OH": [1.893, 1.896, 1.897, 1.898]}, "ωB97M-V_chemical_potential_less_that_with_no_outer_waters_kJ_per_mol": -16.9}, {"hydrogen_bonds_given_to_the_outer_waters": 4, "hydrogen_bonds_taken_from_them": 6, "ωB97M-V_charge_on_them_e": -0.32, "B3LYP-D4_bonds_to_the_centre_Å": {"OH": [1.884, 1.887, 1.902, 1.91]}, "ωB97M-V_chemical_potential_less_that_with_no_outer_waters_kJ_per_mol": -8.1}, {"hydrogen_bonds_given_to_the_outer_waters": 4, "hydrogen_bonds_taken_from_them": 7, "ωB97M-V_charge_on_them_e": -0.38, "B3LYP-D4_bonds_to_the_centre_Å": {"OH": [1.886, 1.896, 1.897, 1.904]}, "ωB97M-V_chemical_potential_less_that_with_no_outer_waters_kJ_per_mol": -9.4}], "the_first_cluster's_B3LYP-D4_atoms_Å": "Fe 0.000 0.000 0.000; O 1.615 0.912 0.395; O -1.513 1.129 0.199; O -0.030 -0.587 -1.800; O -0.070 -1.451 1.220; H 1.731 1.764 -0.088; H -1.752 1.327 1.135; H 0.817 -0.978 -2.118; H -0.791 -2.100 1.043; O 1.750 3.269 -1.092; H 0.773 3.302 -1.275; H 1.937 4.066 -0.574; O -2.342 -2.025 -1.920; H -2.931 -1.249 -1.794; H -1.446 -1.603 -1.949; O -2.179 -3.155 0.553; H -2.279 -2.803 -0.371; H -1.912 -4.080 0.443; O -2.049 1.550 2.915; H -1.338 0.943 3.253; H -1.774 2.436 3.195; O -1.434 1.115 -3.402; H -2.306 0.971 -2.984; H -0.850 0.496 -2.893; O 2.205 1.191 2.990; H 2.022 1.100 2.012; H 3.029 0.703 3.138; O -0.936 3.163 -1.523; H -1.062 2.603 -2.322; H -1.178 2.532 -0.798; O -3.492 0.485 -1.489; H -4.360 0.775 -1.173; H -2.834 0.754 -0.788; O 2.246 -2.725 1.645; H 1.368 -2.266 1.518; H 2.466 -2.593 2.579; O -0.101 -0.223 3.647; H -0.143 -0.753 2.809; H 0.741 0.278 3.543; O 2.470 -1.634 -2.510; H 2.911 -1.450 -1.639; H 2.450 -2.600 -2.582; O 3.532 -0.957 -0.081; H 2.906 -0.202 0.069; H 3.199 -1.640 0.547"}, {"species": "[Fe(OH)₃(H₂O)]⁻", "spin": "quintet", "spins_tried": ["quintet"], "ωB97M-V_⟨S²⟩": 6.009, "coordination_number": 4, "shape": "distorted tetrahedral", "bonds_to_the_centre": [{"donor": "OH", "B3LYP-D4_lengths_Å": [1.943, 1.946, 2.023], "ωB97M-V_bond_orders": [0.36, 0.36, 0.29]}, {"donor": "H₂O", "B3LYP-D4_lengths_Å": [2.229], "ωB97M-V_bond_orders": [0.13]}], "ωB97M-V_charges_e": {"Fe": 1.34, "OH, on average": -0.8, "H₂O": 0.06}, "ωB97M-V_spin_on_the_centre": 3.72, "most_positive_proton": {"on": "O", "ωB97M-V_charge_e": 0.428, "B3LYP-D4_bond_length_Å": 0.97}, "ωB97M-V_levels_eV": {"highest filled": -7.479, "lowest empty": 0.735}, "ωB97M-V_dipole_D": 7.06, "ωB97M-V_SMD_solvation_energy_kJ_per_mol": -354.0, "B3LYP-D4_zero_point_energy_kJ_per_mol": 154.9, "symmetry_number": 3, "searched": {"relaxations by the learned potential": 528, "constitutions ranked by DFT": 10, "forms that DFT began to relax": 15}, "other_forms": [{"form": "[Fe(OH)₃]⁻", "spin": "quintet", "shape": "trigonal planar", "donors": {"OH": 3}, "free_energy_above_it_with_no_outer_waters_kJ_per_mol": {"ωB97M-V": -16.9, "PBE0-D3(BJ)": -21.4, "r²SCAN-D4": -29.2, "LC-ωPBE-D3(BJ)": -19.7}}], "B3LYP-D4_harmonic_wavenumbers_cm⁻¹": "57 81 109 110 132 134 157 170 236 287 306 413 456 459 470 563 577 583 1571 3756 3813 3813 3814 3836", "B3LYP-D4_atoms_Å": "Fe 0.000 0.000 0.000; O -1.317 0.791 -1.317; O 1.756 0.838 -0.036; O -0.170 -1.904 0.347; O -1.229 1.003 1.566; H 1.758 1.789 -0.212; H -1.753 1.752 1.238; H -1.071 -2.255 0.309; H -1.128 0.552 -2.234; H -0.772 1.335 2.355", "forms_compared_with_outer_waters": {"about": "Each is from its own search, and as DFT left it. Their free energies are by ωB97M-V and the learned potential's vibrations, and are unsure by about 10 kJ/mol. ", "forms": [{"form": "[Fe(OH)₃(H₂O)]⁻", "spin": "quintet", "shape": "tetrahedral", "donors": {"OH": 3, "H₂O": 1}, "free_energy_kJ_per_mol": 0}, {"form": "[Fe(OH)₃(H₂O)₂]⁻", "spin": "quintet", "shape": "trigonal bipyramidal", "donors": {"OH": 3, "H₂O": 2}, "free_energy_kJ_per_mol": 7}, {"form": "[Fe(OH)₃]⁻", "spin": "quintet", "shape": "trigonal planar", "donors": {"OH": 3}, "free_energy_kJ_per_mol": 18}]}, "its_clusters_with_outer_waters": [{"hydrogen_bonds_given_to_the_outer_waters": 4, "hydrogen_bonds_taken_from_them": 6, "ωB97M-V_charge_on_them_e": -0.43, "B3LYP-D4_bonds_to_the_centre_Å": {"OH": [1.961, 1.973, 2.035], "H₂O": [2.203]}, "ωB97M-V_chemical_potential_less_that_with_no_outer_waters_kJ_per_mol": -33.2}, {"hydrogen_bonds_given_to_the_outer_waters": 5, "hydrogen_bonds_taken_from_them": 6, "ωB97M-V_charge_on_them_e": -0.43, "B3LYP-D4_bonds_to_the_centre_Å": {"OH": [1.965, 1.981, 2.033], "H₂O": [2.118]}, "ωB97M-V_chemical_potential_less_that_with_no_outer_waters_kJ_per_mol": -46.7}], "the_first_cluster's_B3LYP-D4_atoms_Å": "Fe 0.000 0.000 0.000; O -0.441 1.104 -1.560; O 1.783 0.363 0.911; O -0.323 -1.946 0.048; O -1.130 1.192 1.468; H 2.478 0.532 0.251; H -1.409 1.993 0.956; H -1.071 -2.264 0.573; H -0.738 0.613 -2.351; H -0.455 1.525 2.109; O 1.904 4.457 2.343; H 1.629 3.540 2.617; H 1.460 5.052 2.966; O 2.782 -1.314 2.606; H 2.417 -0.642 1.926; H 3.745 -1.211 2.577; O 2.924 -1.907 -1.857; H 3.097 -0.953 -1.700; H 2.723 -2.291 -0.970; O 2.050 -3.105 0.512; H 2.388 -2.615 1.291; H 1.133 -2.731 0.382; O 0.846 4.630 -0.161; H 0.880 5.556 -0.444; H 1.236 4.616 0.753; O -1.582 3.196 -0.369; H -1.245 2.457 -0.949; H -0.799 3.780 -0.265; O 1.632 2.673 -2.050; H 0.837 2.070 -1.918; H 1.486 3.389 -1.395; O 3.468 0.815 -1.395; H 4.370 1.160 -1.472; H 2.863 1.562 -1.661; O 0.254 -2.509 -2.518; H 1.205 -2.270 -2.441; H -0.074 -2.388 -1.585; O 1.121 1.940 2.847; H 1.355 1.420 3.648; H 1.489 1.387 2.078; O 1.860 0.068 4.809; H 2.242 -0.489 4.084; H 2.615 0.305 5.367; O -1.126 -0.560 -3.815; H -0.591 -1.291 -3.404; H -0.623 -0.293 -4.599"}], "run_times": ["a search by a learned potential (OrbMol-v2, with a cheap continuum), with single points by B3LYP-D4 in C-PCM water in PySCF, 3 runs (3 to 9 atoms): 18 to 93 s each on 8 vCPUs (AMD EPYC).", "relaxation of the likeliest forms by B3LYP-D4 in C-PCM water, in PySCF, 5 runs (3 to 9 atoms): 17 to 836 s each on 4 vCPUs (AMD EPYC).", "a search by a learned potential (OrbMol-v2, with a cheap continuum), with single points and forces by B3LYP-D4 in C-PCM water in PySCF, 2 runs (15 to 16 atoms): 93 to 164 s each on 8 vCPUs (AMD EPYC, Intel Xeon).", "relaxation of the likeliest forms by B3LYP-D4 in C-PCM water, in PySCF, 5 runs (9 to 16 atoms): 93 to 770 s each on 8 vCPUs (AMD EPYC, Intel Xeon).", "a search by a learned potential (OrbMol-v2, with a cheap continuum and a closed-shell stand-in for the centre), with single points by B3LYP-D4 in C-PCM water in PySCF, 2 runs (7 to 9 atoms): 59 to 87 s each on 8 vCPUs (AMD EPYC, Intel Xeon).", "a search by a learned potential (OrbMol-v2, with a cheap continuum and a closed-shell stand-in for the centre), with single points and forces by B3LYP-D4 in C-PCM water in PySCF, 2 runs (15 to 16 atoms): 111 to 175 s each on 8 vCPUs (AMD EPYC, Intel Xeon).", "vibrations by B3LYP-D4 in C-PCM water, in PySCF, 6 runs (2 to 10 atoms): 5 to 236 s each on 4 vCPUs (AMD EPYC, Intel Xeon).", "def2-TZVPD single points in PySCF, in four functionals in SMD water, and in ωB97M-V also in C-PCM and a vacuum, 11 runs (2 to 10 atoms): 5 to 229 s each on 4 vCPUs (AMD EPYC, Intel Xeon).", "a search for forms with more bound waters by a learned potential (OrbMol-v2, with a cheap continuum), with single points by B3LYP-D4 in C-PCM water in PySCF, 2 runs (15 to 16 atoms): 73 to 113 s each on 8 vCPUs (AMD EPYC).", "a search of outer waters by a learned potential (OrbMol-v2, with a cheap continuum), 9 runs (43 to 49 atoms): 333 to 835 s each on 32 vCPUs (AMD EPYC, Intel Xeon).", "relaxation with outer waters by B3LYP-D4 in C-PCM water, in PySCF, 18 runs (43 to 49 atoms): 570 to 2,127 s each on 16 vCPUs (AMD EPYC, Intel Xeon).", "a search of outer waters by a learned potential (OrbMol-v2, with a cheap continuum), with a closed-shell stand-in for the centre, 9 runs (43 to 49 atoms): 654 to 1,344 s each on 32 vCPUs (AMD EPYC, Intel Xeon).", "vibrations with outer waters by B3LYP-D4 in C-PCM water, in PySCF, 10 runs (45 to 46 atoms): 1,259 to 1,809 s each on 32 vCPUs (AMD EPYC, Intel Xeon).", "def2-TZVPD single points in PySCF, in three functionals in SMD water, 9 runs (43 to 49 atoms): 611 to 1,162 s each on 16 vCPUs (AMD EPYC, Intel Xeon).", "relaxation by B3LYP-D4 in C-PCM water, in PySCF (2 atoms): 17 s on 4 vCPUs (AMD EPYC)."]}